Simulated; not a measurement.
{"formula": "GaSb", "space_group": "F-43m", "property": "the electronic and static permittivities, Born charges and optical vibrations at Γ", "method": {"name": "the dielectric response, starting from the crystal as relaxed in HSE06", "program": "our DFT code", "run_in": "HSE06", "as_run": ["Our DFT code calculated the response to a field and the vibrations at Γ by perturbation theory in HSE06, for the relaxed crystal."], "by_quantity": ["birefringence: HSE06, of the electrons alone, at long wavelengths; in size", "refractive index: HSE06, of the electrons alone, at long wavelengths"], "in_general": "Perturbation theory gives the electronic permittivity and, except in most magnets, the Born charges. Where it can't take the ground state's functional, another stands in. Harmonic vibrations give the ions' part. Against measurements, r²SCAN's electronic permittivity was typically 5% off (HSE06's 2%), at worst 31% high or 66% low, and the top frequency 3%. Across 120 crystals, r²SCAN's static permittivity was typically 4% off below 20, and 21% above. Our DFT code gives the electrons' response and force constants. A repeat uses VASP. Our own scripts take slopes where runs give only forces or Berry phases, impose symmetry and sum rules, find the modes, and apply Gonze and Lee's formulas."}, "notes": ["Our DFT code calculated the response to a field and the vibrations at Γ by perturbation theory in HSE06, for the relaxed crystal."], "values": {"electronic_permittivity": 14.08, "static_permittivity": 15.3, "refractive_index": 3.753, "birefringence": 0, "lowest_optical_vibration_at_Γ_in_cm⁻¹": 226, "highest_vibration_at_Γ_without_the_longitudinal_shift_in_cm⁻¹": 226, "highest_vibration_at_Γ_with_the_longitudinal_shift_in_cm⁻¹": 235}, "structure": {"cell": {"a": 6.14}, "sites": [["Ga", "4a", 0, 0, 0], ["Sb", "4c", 0.25, 0.25, 0.25]], "relaxed_in": "HSE06", "starting_structure": "a calculated one from the Materials Project"}, "notes_on_the_results": {"notes": ["Electronic permittivity ε∞, with the ions held: 14.08. Well below the gap and above the vibrations, the mean gives a refractive index of 3.753.", "Born charges in e, as means over directions: Ga +1.81, Sb −1.81.", "Static permittivity, with the ions free and the cell held: 15.3. The ions' part comes from the vibration at 226 cm⁻¹, whose kinetic energy is 64% Ga and 36% Sb.", "Optical vibrations at Γ, without the longitudinal shift, in cm⁻¹: 226* (×3). Those marked * are infrared-active. With the field that a long polar wave brings, the highest frequency in any direction is 235 cm⁻¹."]}, "run_times": {"this_calculation": ["Our DFT code, HSE06 DFPT Γ-point phonons with their ground state (2 atoms, 9×9×9 k-mesh): 77 s on 32 vCPUs (AMD EPYC).", "Our DFT code, HSE06 single point (2 atoms, 5×5×5 k-mesh): 23 s on 16 vCPUs (Intel Xeon).", "Our DFT code, HSE06 DFPT permittivity and Born charges with their ground state (2 atoms, 5×5×5 k-mesh, 8×8×8 non-uniform k-mesh for the field's response in a reduced basis, 3×3×3 k-mesh for the exact exchange in that response): 42 s on 16 vCPUs (Intel Xeon).", "Together these used 58 vCPU-minutes."]}}